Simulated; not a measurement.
{"formula": "MnCN2", "space_group": "R-3m", "property": "band gap and magnetic moments under pressure", "method": {"name": "r²SCAN, from cells of slightly less and more volume with the shape and atoms relaxed, at 0 K", "program": "dft", "known_error": "In our tests of r²SCAN on nine mostly stiff crystals without moments, the gap's dE/d ln V was on average 1.0 eV from the measured one and its dE/dP 7 meV per GPa, though a soft crystal's error per GPa can be many times that, and those tests say nothing of a magnet's slopes."}, "notes": ["The remaining notes are on the crystal's structure and ground state.", "A real form can lie above another if it is made at high pressure or temperature. DFT can also misrank two forms, as r²SCAN puts rutile above anatase, and hcp Co above bcc.", "r²SCAN can choose the wrong magnetic order, or give one to a crystal that really has none."], "caution": "Some of these results are doubtful; see the notes after them.", "structure": {"cell": {"a": 3.325, "c": 14.279}, "sites": [["Mn", "3a", 0, 0, 0], ["C", "3b", 0, 0, 0.5], ["N", "6c", 0, 0, 0.4139]], "relaxed_in": "r²SCAN", "starting_structure": "a measured one from the Crystallography Open Database"}, "values": {"gap_slope_with_pressure_meV_per_GPa": -46.3, "gap_slope_with_log_volume_eV": 4.32, "least_direct_gap_slope_with_log_volume_eV": null, "log_moment_slope_with_log_volume": 0.13, "hydrostatic_bulk_modulus_GPa": 93.2}, "ground_state": {"method": "r²SCAN", "program": "dft", "energy_above_hull_meV_per_atom": 6, "band_gap_eV": 1.92, "magnetic_order": "antiferromagnetic"}, "notes_on_the_results": {"notes": ["With 2% less and more volume (steps of 0.02 in ln V), and the shape and atoms relaxed, in the same magnetic order, the pressure changes by +1.94 and −1.79 GPa, which is a bulk modulus of 93.2 GPa. Each 1% of volume changes a by 0.47% and c by 0.07%.", "The r²SCAN gap changes by −88 meV when squeezed and by +85 meV when stretched, so dE/d ln V is 4.32 eV and dE/dP is −46.3 meV per GPa.", "The least direct gap changes by −97 meV when squeezed and by +78 meV when stretched. Those make no single slope. The squeezed side alone gives a dE/d ln V of 4.83 eV and the stretched side 3.89, and neither counts as a result.", "The integral of the spin density's size, which is 1.19 μB per atom, changes by −0.27% when squeezed and by +0.25% when stretched, so d ln m/d ln V is 0.13.", "The remaining notes are on the crystal's structure and ground state.", "The crystal lies 6 meV per atom above another structure of this formula, one from our own calculations in space group P6_3/mmc.", "Without a U, the gap in r²SCAN of a compound with moments on an open d shell can be several times too narrow."]}, "run_times": {"this_property": ["r²SCAN relaxation in a fixed cell, 5 runs (8 atoms, 432 k-points, spin-polarised): from 5 s (1 step) to 10 s (2 steps) on 16 vCPUs (AMD EPYC), summing to 33 s.", "r²SCAN single point with band energies, 3 runs (8 atoms, 432 k-points, bands at 37 k-points, spin-polarised): 9 to 11 s each on 4 vCPUs (AMD EPYC), summing to 30 s.", "Together these used 11 vCPU-minutes."]}}